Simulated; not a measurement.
{"formula": "AgCd2AlTe4", "space_group": "I-42m", "property": "Seebeck coefficient against doping and temperature", "of": {"carriers": "electrons"}, "method": {"name": "Boltzmann equation at a constant relaxation time, on HSE06's bands with spin–orbit coupling, as our own script fitted them to its levels and r²SCAN's", "program": "The DFT code and BoltzTraP2 26.3.1"}, "notes": ["BoltzTraP2 interpolated the bands from 129 k-points that symmetry leaves distinct, and misses further points near the edges by about 1 meV.", "Each mass is that of one parabolic band with as many electrons and the same conductivity or Seebeck coefficient.", "The values without an axis are for grains of all orientations side by side.", "While one sign of carrier conducts, the coefficient depends on how the relaxation time changes with energy, and not on its length. The second set of values has scattering in proportion to the density of states, which in doped crystals missed measurements by more, nearly always falling short, and sometimes had the wrong sign.", "Doping only moves the Fermi level in the static crystal's bands, which is crude at 10²¹ per cm³. Phonon drag and polarons are left out, and whether the crystal can be so doped or so heated isn't calculated.", "The remaining notes are on the crystal's structure and ground state.", "r²SCAN+rVV10 puts Cu's and Ag's filled d levels too high, so such a compound's gap is typically 0.6 to 1.1 eV too narrow, and can close.", "With spin–orbit coupling a gap in r²SCAN+rVV10 is usually too narrow, so it needn't be nearer the real one than the gap without."], "caution": "Some of these results are doubtful; see the notes after them.", "values": {"net_doping_per_cm3": [1e+18, 1e+19, 1e+20, 1e+21], "seebeck_coefficient_microvolt_per_K": {"300 K": [-229, -80, -22, null], "600 K": [-319, -143, -47, null], "900 K": [-377, -192, -77, null]}, "seebeck_coefficient_with_scattering_by_density_of_states_microvolt_per_K": {"300 K": [-180, -45, -2, null], "600 K": [-262, -92, -2, null], "900 K": [-313, -131, -7, null]}, "seebeck_coefficient_by_axis_microvolt_per_K": {"a": {"300 K": [-229, -80, -22, null], "600 K": [-319, -143, -48, null], "900 K": [-377, -192, -78, null]}, "c": {"300 K": [-229, -79, -22, null], "600 K": [-319, -142, -46, null], "900 K": [-376, -191, -74, null]}}, "conductivity_over_relaxation_time_1e18_per_ohm_m_s": {"300 K": [0.21, 1.9, 13, null], "600 K": [0.2, 1.8, 13, null], "900 K": [0.18, 1.7, 12, null]}, "conductivity_over_relaxation_time_by_axis_1e18_per_ohm_m_s": {"a": {"300 K": [0.22, 2.0, 13, null], "600 K": [0.2, 1.8, 13, null], "900 K": [0.18, 1.7, 12, null]}, "c": {"300 K": [0.21, 1.9, 12, null], "600 K": [0.19, 1.8, 12, null], "900 K": [0.18, 1.7, 12, null]}}, "undoped_seebeck_coefficient_microvolt_per_K": {"900 K": -585}, "undoped_seebeck_coefficient_with_scattering_by_density_of_states_microvolt_per_K": {"900 K": -896}, "undoped_seebeck_coefficient_by_axis_microvolt_per_K": {"a": {"900 K": -595}, "c": {"900 K": -565}}, "undoped_conductivity_over_relaxation_time_1e18_per_ohm_m_s": {"900 K": 0.00019}, "undoped_conductivity_over_relaxation_time_by_axis_1e18_per_ohm_m_s": {"a": {"900 K": 0.00019}, "c": {"900 K": 0.00019}}, "undoped_carriers_of_each_sign_per_cm3": {"900 K": 860000000000000.0}, "fermi_level_above_the_conduction_band_bottom_eV": {"300 K": [0.01, 0.12, 0.47, null], "600 K": [-0.06, 0.1, 0.46, null], "900 K": [-0.14, 0.07, 0.44, null]}, "conductivity_mass_in_electron_masses": {"300 K": [0.13, 0.15, 0.22, null], "600 K": [0.14, 0.15, 0.23, null], "900 K": [0.16, 0.17, 0.23, null]}, "seebeck_mass_in_electron_masses": {"300 K": [0.12, 0.13, 0.16, null], "600 K": [0.13, 0.13, 0.17, null], "900 K": [0.13, 0.14, 0.19, null]}, "highest_power_factor_over_relaxation_time_1e10_W_per_m_K2_s": {"300 K": 1.4, "600 K": 3.7, "900 K": 7.9}, "doping_at_that_power_factor_per_cm3": {"300 K": 4e+18, "600 K": 1e+19, "900 K": 1e+20}, "seebeck_coefficient_at_that_power_factor_microvolt_per_K": {"300 K": -134, "600 K": -138, "900 K": -74}, "with_a_coefficient_of_at_least_100_microvolt_per_K": {"highest_power_factor_over_relaxation_time_1e10_W_per_m_K2_s": {"900 K": 6.8}, "doping_at_that_power_factor_per_cm3": {"900 K": 3e+19}, "seebeck_coefficient_at_that_power_factor_microvolt_per_K": {"900 K": -129}}, "gap_of_these_bands_eV": 1.61}, "structure": {"cell": {"a": 6.43, "c": 12.526}, "sites": [["Ag", "2a", 0, 0, 0], ["Cd", "4d", 0, 0.5, 0.25], ["Al", "2b", 0, 0, 0.5], ["Te", "8i", 0.2391, 0.2391, 0.3825]], "relaxed_in": "r²SCAN+rVV10", "starting_structure": "a calculated one, made by putting other elements into a structure from the Materials Project or the Crystallography Open Database and relaxing it with the learned potential PET-OMat"}, "ground_state": {"method": "r²SCAN+rVV10", "program": "dft", "energy_above_hull_meV_per_atom": 1, "magnetic_order": "none"}, "notes_on_the_results": {"notes": ["The bands are r²SCAN's, corrected by a fit to HSE06's own levels at 35 k-points. Near the edges the fit misses a point that is left out of it by about 1 meV, on average.", "The bands have a gap of 1.61 eV, against a gap of 1.25 eV in r²SCAN with spin–orbit coupling.", "Within 0.3 eV of their bottom, the conduction bands have minima at Γ (one valley).", "The undoped values hang on the gap, and the coefficient above all on the assumption that electrons and holes have the same relaxation time. At 900 K they hold only for a perfect crystal, since a real one's defects can outnumber so few carriers. At 900 K the coefficient can be tens of μV/K off, since the sums count no state over 18 kT from the Fermi level. At 300 and 600 K the gap is too wide for the sums to give them.", "A null Seebeck coefficient at one doping is where the Fermi level would lie over 0.5 eV beyond the gap, which wasn't calculated.", "The highest power factor is sought among the dopings of 10¹⁷ to 10²¹ per cm³ that give the coefficient the carriers' own sign, and leave the Fermi level within 0.5 eV of the gap. At 900 K it is still rising at one of those limits. At 900 K its coefficient is under 100 μV/K in size, so the carriers' own conduction of heat would leave a poor thermoelectric."], "on_the_method": {"known_error": "In our only tests with gaps over 1 eV in r²SCAN, on three oxides and TiCoSb, whose gaps reach 2.2 eV, it fell short of all 14 measured coefficients, typically by a third."}}, "run_times": {"this_property": ["r²SCAN single point, 2 runs (8 atoms): 5 s (32 k-points) and 8 s (147 k-points) on 4 vCPUs.", "r²SCAN single point with band energies, 2 runs (8 atoms, 32 k-points): 6 s (bands at 3 k-points) and 9 s (bands at 39 k-points) on 4 vCPUs.", "r²SCAN+SOC single point with band energies, 4 runs (8 atoms, 32 k-points): from 15 s (bands at 17 k-points) to 34 s (bands at 54 k-points) on 16 vCPUs (AMD EPYC), summing to 1.7 min.", "r²SCAN+SOC single point with band energies (8 atoms, 32 k-points, bands at 5 k-points): 26 s on 4 vCPUs (AMD EPYC).", "Gaussian-process model of a hybrid's correction to the bands, 3 runs: 1 s each on 4 vCPUs (AMD EPYC), summing to 3 s.", "HSE06+SOC single point with band energies, 2 runs (8 atoms, 16 k-points, light settings): 3.3 min (bands at 12 k-points) and 7.4 min (bands at 18 k-points) on 16 vCPUs (AMD EPYC).", "BoltzTraP2, band interpolation and Boltzmann transport (8 atoms, 10 bands, 129 irreducible k-points): 5 s on 4 vCPUs (AMD EPYC).", "BoltzTraP2, band interpolation and search for valleys (8 atoms, 10 bands, 129 irreducible k-points): 5 s on 4 vCPUs (AMD EPYC).", "Together these used 3.4 vCPU-hours."]}}